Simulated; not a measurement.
{"formula": "Mg2ScS3", "space_group": "P-3m1", "property": "electric field gradients and quadrupole couplings", "method": {"name": "r²SCAN", "program": "dft", "known_error": "In our tests on 74 crystals, 83 quadrupole couplings of various elements lay typically 10% from the measured ones, and within 25% four times in five, though small ones can be far off."}, "notes": ["The gradients are for atoms at rest. Vzz is the tensor's principal value of largest size. A coupling is the size of eQVzz/h, for the isotope's tabulated quadrupole moment Q (Stone, IAEA, INDC(NDS)-0833, 2021). A site's number counts its element's sites in the structure's order."], "caution": "Some of these results are doubtful; see the notes after them.", "values": {"sites": {"Mg": {"Vzz_1e21_V_per_m2": 0.0}, "Sc": {"Vzz_1e21_V_per_m2": -0.44, "asymmetry": 0.0, "Vzz_axis": "along c", "isotope": "45Sc", "quadrupole_coupling_size_MHz": 2.34, "highest_NQR_line_MHz": 0.502}, "S1": {"Vzz_1e21_V_per_m2": 0.61, "asymmetry": 0.0, "isotope": "33S", "quadrupole_coupling_size_MHz": 1.03, "highest_NQR_line_MHz": 0.513}, "S2": {"Vzz_1e21_V_per_m2": 0.28, "asymmetry": 0.0, "isotope": "33S", "quadrupole_coupling_size_MHz": 0.469, "highest_NQR_line_MHz": 0.235}}}, "structure": {"cell": {"a": 3.653, "c": 9.166}, "sites": [["Mg", "2d", "1/3", "2/3", 0.3355], ["Sc", "1a", 0, 0, 0], ["S", "1b", 0, 0, 0.5], ["S", "2d", "1/3", "2/3", 0.8278]], "relaxed_in": "r²SCAN", "starting_structure": "a calculated one from the Open Quantum Materials Database"}, "ground_state": {"method": "r²SCAN", "program": "dft", "energy_above_hull_meV_per_atom": 62, "magnetic_order": "none"}, "notes_on_the_results": {"notes": ["At Mg, Vzz is under 0.005 in size, and is counted as zero.", "At S1 and S2, a coarser mesh of k-points may change the gradient by up to a quarter, or by 0.04 × 10²¹ V/m² where it is small."]}, "run_times": {"this_property": ["r²SCAN single point with electric field gradients (6 atoms, 3,888 k-points): 10 s on 16 vCPUs (AMD EPYC).", "r²SCAN single point with electric field gradients (6 atoms, 2,023 k-points): 18 s on 4 vCPUs (Intel Xeon).", "Together these used 3.9 vCPU-minutes."]}}